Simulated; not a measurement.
{"formula": "Rb4YNp3S8", "space_group": "R-3m", "property": "effective masses", "method": {"name": "r²SCAN+rVV10 without spin–orbit coupling or phonons, as the bare bands' conductivity masses, averaged over each edge's carriers at 300 K", "program": "The DFT code and BoltzTraP2 26.3.1", "known_error": "We have no test on magnets or on f bands, whose masses depend strongly on the functional."}, "notes": ["A carrier's mass is the harmonic mean over directions.", "The distance to the next band is the least at one k-point, among the states within 0.1 eV of the edge.", "A density-of-states mass is that of one band with both spins which would hold as many carriers.", "Spin–orbit coupling splits a degenerate valence top, and can make the holes' density-of-states mass lighter.", "The moments are held in their order, which a real crystal may have lost at 300 K. Another order, even of nearly the same energy, can halve or double a heavy mass.", "The calculated cell is nearly 4 copies of a smaller one. That folds the bands, so the next band can be the same one, brought from another wavevector.", "In reality an actinide's 5f bands are much changed by spin–orbit coupling and by correlation, which are left out, so the figures for any edge that is made of them are only a rough guide.", "The remaining notes are on the crystal's structure and ground state.", "A partly filled 5f shell has several states in r²SCAN, and a calculation can end in one that is up to 0.1 eV per atom above the lowest, with another gap and another ranking of the magnetic orders.", "The ground state's moments on neptunium are the spins alone, without the orbital moments that spin–orbit coupling brings. The real moments on neptunium, and their order, may be quite different, or they may vanish.", "r²SCAN puts the filled 5f levels of neptunium too high and the empty ones too low, so the real gap may be much wider than r²SCAN's.", "The ground state's two gaps alone don't show whether spin–orbit coupling has inverted the bands.", "With spin–orbit coupling a gap in r²SCAN+rVV10 is usually too narrow, unless the bands are inverted, so it needn't be nearer the real one than the gap without.", "r²SCAN+rVV10 can choose the wrong magnetic order, or give one to a crystal that really has none."], "caution": "Some of these results are doubtful; see the notes after them.", "values": {"electron_mass_mₑ": 0.48, "electron_masses_by_direction_mₑ": {"in the ab plane": 0.41, "along c": 0.73}, "electron_density_of_states_mass_mₑ": 0.66, "effective_density_of_conduction_states_at_300_K_per_cm3": 1.4e+19, "distance_to_the_next_conduction_band_of_its_spin_eV": 0.0, "distance_to_the_conduction_bottom_of_the_other_spin_eV": 0.36, "hole_mass_mₑ": 1.5, "hole_masses_by_direction_mₑ": {"in the ab plane": 1.0, "along c": 17}, "hole_density_of_states_mass_mₑ": 2.0, "effective_density_of_valence_states_at_300_K_per_cm3": 7e+19, "distance_to_the_next_valence_band_of_its_spin_eV": 0.0, "distance_to_the_valence_top_of_the_other_spin_eV": 2.18}, "structure": {"cell": {"a": 8.287, "c": 22.776}, "sites": [["Rb", "3a", 0, 0, 0], ["Rb", "9e", 0.5, 0, 0], ["Y", "3b", 0, 0, 0.5], ["Np", "9d", 0.5, 0, 0.5], ["S", "6c", 0, 0, 0.2322], ["S", "18h", 0.1637, 0.8363, 0.5652]], "relaxed_in": "r²SCAN+rVV10", "starting_structure": "a calculated one from the Alexandria database"}, "ground_state": {"method": "r²SCAN+rVV10", "program": "dft", "energy_above_hull_meV_per_atom": 0, "magnetic_order": "ferromagnetic", "kind_of_order_is_decided_in_this_method": false}, "notes_on_the_results": {"notes": ["Spin–orbit coupling, which is left out, takes much of r²SCAN+rVV10's gap, so the real masses may be far from these, and even several times lighter.", "Two bands of one spin meet at the conduction bottom, to within 5 meV.", "Two bands of one spin meet at the valence top, to within 5 meV.", "The gap of these bands, 0.58 eV, is well under HSE06's, 1.48, so their edges may be other states than the real ones, or have other shapes.", "The remaining notes are on the crystal's structure and ground state.", "The magnetic order is undecided, since the lowest states are too close to rank with confidence.", "The gap depends on the order: in r²SCAN+rVV10 and on the same k-points, another state, with opposed spins and no net moment, has a gap that is 0.14 eV wider."]}, "run_times": {"this_property": ["r²SCAN+rVV10 single point with band energies, 6 runs (16 atoms, 98 k-points, spin-polarised): from 98 s (bands at 19 k-points) to 4.8 min (bands at 259 k-points) on 16 vCPUs (Intel Xeon), summing to 21 min.", "BoltzTraP2, band interpolation and Boltzmann transport (16 atoms, 12 bands, 548 irreducible k-points): 12 s on 4 vCPUs (AMD EPYC).", "Together these used 5.5 vCPU-hours."]}}